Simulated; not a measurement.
{"formula": "ZnAs", "space_group": "Cm", "property": "plasma frequency and Fermi velocity", "method": {"name": "r²SCAN", "program": "The DFT code and BoltzTraP2 26.3.1", "known_error": "In our tests on 28 metals, its plasma frequencies missed the measured ones by 13% in the median and were mostly too high, most of all in the magnets Fe and FeSn, at 1.7 and 2.6 times the measured."}, "notes": ["BoltzTraP2 interpolated the bands from 4233 irreducible k-points. The sums over the Fermi surface are at 300 K, without spin–orbit coupling. The plasma frequency is Drude's, unscreened. All electrons are taken to have one mean free path λ, which isn't calculated. Correlations that make electrons heavier are left out."], "values": {"plasma_frequency_eV": 1.7, "rms_fermi_velocity_1e5_m_per_s": 4.98, "resistivity_times_mean_free_path_1e-16_ohm_m2": 97.1, "lowest_plasma_frequency_eV": 0.8, "highest_plasma_frequency_eV": 2.34, "resistivity_times_mean_free_path_along_best_axis_1e-16_ohm_m2": 65.7, "resistivity_times_mean_free_path_along_worst_axis_1e-16_ohm_m2": 298}, "structure": {"cell": {"a": 7.262, "b": 4.221, "c": 5.905, "beta": 114.36}, "sites": [["Zn", "2a", 0, 0, 0], ["Zn", "2a", 0.0356, 0, 0.5199], ["As", "2a", 0.3294, 0, 0.9617], ["As", "2a", 0.344, 0, 0.4048]], "relaxed_in": "r²SCAN", "starting_structure": "a calculated one from the Alexandria database"}, "ground_state": {"method": "r²SCAN", "program": "dft", "energy_above_hull_meV_per_atom": 70, "magnetic_order": "none"}, "notes_on_the_results": {"notes": ["The plasma frequency is 2.34 eV at 5° from c, 1.59 along b and 0.80 at 5° from the normal to the bc plane, with a root mean square of 1.70. On their own k-mesh, these sums have 0.092 states per eV and atom at the Fermi level.", "The resistivity times λ is 65.7 × 10⁻¹⁶ Ω m² at 6° from c, 81.2 along b and 298 at 6° from the normal to the bc plane, with a harmonic mean of 97.1.", "The remaining notes are on the crystal's structure and ground state.", "The crystal's relaxation began in space group P1 with 4 atoms in the primitive cell, and ended within 0.03 Å of the higher symmetry of space group Cm.", "Another structure of this formula, a measured one (COD 4340532) in space group Pbca, lies 46 meV per atom below the crystal."]}, "run_times": {"this_property": ["r²SCAN single point with band energies, 6 runs (4 atoms, 600 k-points): from 9 s (bands at 485 k-points) to 31 s (bands at 2,117 k-points) on 16 vCPUs (Intel Xeon), summing to 1.8 min.", "BoltzTraP2, band interpolation and Boltzmann transport, 2 runs (4 atoms, 3 bands): 5 s (485 irreducible k-points) and 10 s (1,362 irreducible k-points) on 4 vCPUs (Intel Xeon).", "BoltzTraP2, band interpolation and Boltzmann transport (4 atoms, 3 bands, 4,233 irreducible k-points): 36 s on 32 vCPUs (Intel Xeon).", "Together these used 50 vCPU-minutes."]}}